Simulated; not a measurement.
{"formula": "Cs2CdGeCl6", "space_group": "Fm-3m", "property": "orbital make-up of the electronic states", "method": {"name": "r²SCAN+rVV10, with Löwdin's projections of the states", "program": "our DFT code", "known_error": "In our tests on 61 crystals, our DFT code and VASP agreed within 0.05 eV on a centre and 1 point on a share nine times in ten, but another choice of orbitals often changes a share by 10 to 60% of itself, and typically moves a centre by 0.1 eV, or by 0.3 for an early metal's d and 0.7 for a metal's p."}, "notes": ["Our DFT code projects the states on free atoms' orbitals, made orthogonal by Löwdin's method, and our own script averages over energy, so counts and shares are approximate.", "A shell's centre is the mean energy of the middle 80% of its filled states, over all its element's atoms, and its marks are the means around their 10% and 90% points. Its count includes its share of the bonds, so a formally empty shell has one too.", "In our tests against measurement (in arXiv:1505.05245 and arXiv:2007.11150), r²SCAN put the d states of Zn and Cd 1.6 to 3.2 eV too high.", "Energies are from the valence-band top, and states are counted down to −17 eV. A shell may have gaps between its marks, so its centre is a mean and needn't be a level. Weight in a distant band can pull a mark far out, and the centre too.", "The shares of the highest filled and the lowest empty state are means over any states that are degenerate with them. Those within 0.3 eV can differ, since a flatter band nearby can outweigh that state.", "The empty d shell of Cs isn't projected on, so the other atoms' shares take in part of that weight.", "These states are calculated without spin–orbit coupling, which would split Cs 5p.", "The remaining notes are on the crystal's structure and ground state.", "The gap of a halide in r²SCAN+rVV10 is typically 25 to 35% too narrow, by our tests."], "caution": "Some of these results are doubtful; see the notes after them.", "structure": {"cell": {"a": 10.47}, "sites": [["Cs", "8c", 0.25, 0.25, 0.25], ["Cd", "4a", 0, 0, 0], ["Ge", "4b", 0.5, 0.5, 0.5], ["Cl", "24e", 0.2495, 0, 0]], "relaxed_in": "r²SCAN+rVV10", "starting_structure": "a calculated one from the Open Quantum Materials Database"}, "values": {"filled_shells": {"Cs 5p": {"electrons_per_atom": 6.0, "centre_eV": -7.24, "lower_mark_eV": -7.3, "upper_mark_eV": -7.1}, "Cd 4d": {"electrons_per_atom": 10.0, "centre_eV": -7.94, "lower_mark_eV": -8.3, "upper_mark_eV": -7.3}, "Ge 4s": {"electrons_per_atom": 1.9, "centre_eV": -5.94, "lower_mark_eV": -10.2, "upper_mark_eV": -0.4}, "Ge 4p": {"electrons_per_atom": 1.5, "centre_eV": null, "lower_mark_eV": null, "upper_mark_eV": -2.8}, "Cl 3p": {"electrons_per_atom": 5.6, "centre_eV": -2.58, "lower_mark_eV": -4.7, "upper_mark_eV": -1.7}}, "shares_within_0.3_eV_of_the_valence_band_top_percent": {"Cl 3p": 66, "Ge 4s": 27, "Cd 4d": 3, "the rest": 3}, "shares_within_0.3_eV_of_the_conduction_band_bottom_percent": {"Ge 4p": 44, "Cl 3p": 7, "the rest": 49}, "shares_of_the_highest_filled_state_percent": {"Cl 3p": 67, "Ge 4s": 26, "Cd 4d": 3, "the rest": 3}, "shares_of_the_lowest_empty_state_percent": {"Ge 4p": 45, "Cl 3p": 4, "the rest": 51}}, "ground_state": {"method": "r²SCAN+rVV10", "program": "our DFT code", "energy_above_hull_meV_per_atom": 16, "magnetic_order": "none"}, "notes_on_the_results": {"notes": ["Part of Ge 4p lies far down, among the s bands, which pull its lower mark down to −15.0 eV, and can pull its centre too, which comes out at −5.95 eV, so neither is given as a value.", "The highest energy at which Cs 5p holds most of the states is −7.12 eV, with no empty range between that and the next filled states.", "The rest of the states lies in shells that aren't named, such as most elements' outer s, or in no orbital, as between the atoms. At the conduction-band bottom it is so large that the named shells are a poor description. Most metals' empty p shells aren't projected on, so their neighbours' counts and shares take in part of that weight."]}, "run_times": {"this_property": ["Our DFT code, r²SCAN+rVV10 single point with density of states (10 atoms, 4×4×4 k-mesh, 9×9×9 k-mesh for the density of states): 11 s on 16 vCPUs (Intel Xeon)."]}}